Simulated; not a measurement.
{"formula": "BaCoGa3", "space_group": "Pm-3m", "property": "optical response and colour of a metal", "method": {"name": "r²SCAN", "program": "dft", "known_error": "In our tests on 21 metals, its reflectance near 633 nm missed the measured one by 4 percentage points in the median, but by 19 to 28 in copper, TiN and AuAl₂, and in an earlier test by 38 in VN."}, "notes": ["The spectrum is that of independent particles, without local fields or spin–orbit coupling. The free electrons' damping isn't calculated, but taken as 0.1 eV. The transitions between bands are smeared by 0.1 eV, and their lifetimes, which would smooth peaks and dips, are left out.", "A reflectance is a flat surface's at normal incidence, and the colour is that of its mirror reflection in daylight. They and ε are means over polarisations. The film is free-standing and has that mean ε, and the sunlight is AM1.5G. The sphere is far smaller than the wavelength, and a value for a range is a mean over photon energy. The dip is the lowest clear local minimum from 390 to 750 nm, and its place is only rough.", "These are the figures of the magnetic order that is given, and can change much with that order. The plasma energy and colour can be far off if the moments are false. Its magnetic order, with its orbitals, has less symmetry than the structure, and so adds to any difference between polarisations. Domains, or warmth, would average that part out.", "The lowest plasmon is taken as the first energy at which ε₁ rises through zero with an ε₂ under 2, or under 5 if that zero is sharp. The strongest peak of energy loss can lie far higher. Over 8 eV ε₁ often grazes zero, so the plasmon can be many eV wide, and another zero could have counted. Its energy hasn't been tested against measurement.", "The remaining notes are on the crystal's structure and ground state.", "r²SCAN puts the magnetic metals Cr, Fe and Co too low in energy beside many of their compounds, so one that has been made can seem unstable, most of all where that element is among its competing phases."], "caution": "The crystal's structure or ground state is in some doubt; see the notes after the results.", "values": {"unscreened_plasma_energy_of_free_electrons_eV": 1.96, "polarisation_of_plasmon_and_onset": "in the direction in which the crystal conducts best", "lowest_plasmon_eV": 12.6, "interband_onset_eV": null, "reflectance_percent": {"450 nm": 56, "550 nm": 50, "633 nm": 50, "650 nm": 49}, "permittivity_at_633_nm": {"ε1": 12, "ε2": 22}, "dip_in_reflectance": {"wavelength_nm": 740, "reflectance_percent": 45}, "interband_ε2": {"0.5 eV": 38, "0.75 eV": 27, "1 eV": 23, "1.25 eV": 24, "1.5 eV": 21, "2 eV": 22, "3 eV": 21, "5 eV": 5.3}, "colour_CIELAB": {"L*": 76, "a*": 3, "b*": -5, "C*": 6}, "sunlight_absorbed_by_an_opaque_piece_percent": 49, "daylight_through_a_10_nm_film_percent": 21, "width_of_hyperbolic_range_eV": null, "absorption_of_a_small_sphere_in_water_um2_per_um3": {"400 to 700 nm": 9.9, "700 to 1350 nm": 4.7}, "mean_interband_ε2_from_800_to_2500_nm": 26}, "structure": {"cell": {"a": 4.681}, "sites": [["Ba", "1a", 0, 0, 0], ["Co", "1b", 0.5, 0.5, 0.5], ["Ga", "3c", 0, 0.5, 0.5]], "relaxed_in": "r²SCAN", "starting_structure": "a calculated one from the Alexandria database"}, "ground_state": {"method": "r²SCAN", "program": "dft", "energy_above_hull_meV_per_atom": 96, "magnetic_order": "antiferromagnetic"}, "notes_on_the_results": {"notes": ["The free electrons' plasma energy is 1.96 eV (2.2 along a, 2.2 along b and 1.5 along c). The plasmon is given for light polarised in the direction in which the crystal conducts best. That polarisation's ε₁ first rises through zero at 0.37 eV, but with an ε₂ of 43 that is too damped to count as a plasmon. The lowest zero that is sharp, or has little loss, is the plasmon at 12.60 eV.", "Up to 8 eV, the mean ε₂ of the transitions between bands has local peaks of 25 at 2.7 eV and 5.9 at 6.7 eV. For light polarised in the direction in which the crystal conducts best, the ε₂ of the transitions between bands is already over 1 at 0.3 eV, the lowest energy that is looked at, so no onset is given. A clear window, in which it stays under 1 just above the plasmon, is looked for only where the plasmon lies under 5 eV.", "At 633 nm, depending on the polarisation, the reflectance runs from 49 to 52%, a contrast of 3 points.", "Between 0.5 and 5 eV, a small sphere of it in water absorbs with its most prominent peak at 1.57 eV, where its cross-section for each volume is 6.9 μm² per μm³ and ε is 7.2 + 18i for the polarisation that absorbs most. By 5 eV that cross-section has risen further, to 99. The sphere's plasmon needs ε₁ near −3.5 and a small ε₂.", "From 0.3 eV, the lowest energy that is looked at, to 0.36 eV, ε₁ is negative for one polarisation and positive for another, and that is the widest of several such stretches. But to count as hyperbolic it has to be larger in size than ε₂ in both, and no such range is 0.05 eV wide. Within that stretch it comes nearest at 0.30 eV, where ε is −13 + 55i along a and 39 + 31i along c.", "The order of its spins splits polarisations that the structure makes alike, so its contrast between polarisations and any hyperbolic range may owe something to that order, and aren't given as values.", "The remaining notes are on the crystal's structure and ground state.", "Only some starts reach its moments, and DFT often gives such a metal moments that the real one lacks, so this one's may not be real."]}, "run_times": {"this_property": ["r²SCAN single point with independent-particle optics (10 atoms, 432 k-points, 146 bands, k·p interpolation between the k-points, spin-polarised): 70 s on 16 vCPUs (AMD EPYC)."]}}